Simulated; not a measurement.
{"formula": "Zn", "space_group": "P6_3/mmc", "property": "surface energy and work function", "of": {"face": "(1 0 -1 0)", "termination": "Zn, with Zn at 0.76 Å beneath it as cut"}, "method": {"name": "r²SCAN on a slab", "program": "dft"}, "notes": ["The cut breaks 47.5 Zn–Zn (2.62 to 2.84 Å) bonds per nm², for the two new faces together.", "The slab is bare and stoichiometric. A learned potential (PET-OMat) chose its cut and starting positions, from which r²SCAN relaxed it."], "caution": "Some of these results are doubtful; see the notes after them.", "values": {"surface_energy_J_per_m2": null, "work_function_eV": null}, "structure": {"cell": {"a": 2.623, "c": 4.813}, "sites": [["Zn", "2c", "1/3", "2/3", 0.25]], "relaxed_in": "r²SCAN", "starting_structure": "a measured one from the Crystallography Open Database", "slab": {"atoms": 14, "thickness_A": 15.9, "surface_cell": {"a": 2.62, "b": 4.81, "gamma": 90.0}}}, "measured": ["The measured work function is 4.4 eV, on the (0001) face, by photoemission, on a single crystal (Himpsel et al., Physical Review B, 1980).", "A measured value depends on the face, and on how clean and flat the surface was."], "ground_state": {"method": "r²SCAN", "program": "dft", "energy_above_hull_meV_per_atom": 0, "magnetic_order": "none"}, "notes_on_the_results": {"notes": ["More than 3.5 Å below the face, neighbouring atoms move 0.6 Å against each other as the slab relaxes, so it may no longer be a piece of this crystal. So its figures are unreliable, and none is given as a value.", "The remaining notes are on the crystal's structure and ground state.", "Its volume ends 6% smaller than in the measured structure from which it began, which is beyond the usual error."], "on_the_method": {"known_error": "None applies, since it gives no value."}}, "run_times": {"this_property": ["The learned potential PET-OMat, first guess at the structure, which DFT may not use (2 atoms): 7 s on 4 vCPUs (Intel Xeon).", "The learned potential PET-OMat, screening and relaxations of candidate slabs, 3 runs (at most 112 atoms): from 32 s (1 face) to 1.7 min (12 faces) on 16 vCPUs, summing to 2.8 min.", "r²SCAN relaxation in a fixed cell (6 atoms, 196 k-points, cell with vacuum, 4 steps): 6 s on 4 vCPUs (AMD EPYC).", "r²SCAN relaxation in a fixed cell, 2 runs (cell with vacuum, 6 steps): 18 s (14 atoms, 112 k-points) and 21 s (16 atoms, 98 k-points) on 16 vCPUs (AMD EPYC).", "r²SCAN single point, 4 runs: from 6 s (2 atoms, 6,174 k-points) to 21 s (2 atoms, 6,720 k-points) on 4 vCPUs (AMD EPYC), summing to 49 s.", "r²SCAN single point, 2 runs (cell with vacuum): 11 s (14 atoms, 252 k-points) and 20 s (16 atoms, 210 k-points) on 16 vCPUs (AMD EPYC).", "Together these used 67 vCPU-minutes.", "These runs were for 3 cuts of its faces together."]}}